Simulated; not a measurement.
{"formula": "La2Ni4AgAs3", "space_group": "P-4m2", "property": "electric field gradients and quadrupole couplings", "method": {"name": "r²SCAN", "program": "our DFT code", "known_error": "In our tests on 74 crystals, 83 quadrupole couplings of various elements lay typically 10% from the measured ones, and within 25% four times in five, though small ones can be far off."}, "notes": ["The gradients are for atoms at rest. Vzz is the tensor's principal value of largest size. A coupling is the size of eQVzz/h, for the isotope's tabulated quadrupole moment Q (Stone, IAEA, INDC(NDS)-0833, 2021). A site's number counts its element's sites in the structure's order."], "caution": "Some of these results are doubtful; see the notes after them.", "structure": {"cell": {"a": 4.225, "c": 9.671}, "sites": [["La", "2g", 0, 0.5, 0.24], ["Ni", "1a", 0, 0, 0], ["Ni", "1b", 0.5, 0.5, 0], ["Ni", "2g", 0, 0.5, 0.6317], ["Ag", "1c", 0.5, 0.5, 0.5], ["As", "1d", 0, 0, 0.5], ["As", "2g", 0, 0.5, 0.8743]], "relaxed_in": "r²SCAN", "starting_structure": "a guess, made by putting other elements into a known structure and scaling its cell"}, "values": {"sites": {"La": {"Vzz_1e21_V_per_m2": 1.51, "asymmetry": 0.33, "isotope": "139La", "quadrupole_coupling_size_MHz": 7.52, "highest_NQR_line_MHz": 1.59}, "Ni1": {"Vzz_1e21_V_per_m2": 2.03, "asymmetry": 0.0, "isotope": "61Ni", "quadrupole_coupling_size_MHz": 7.94, "highest_NQR_line_MHz": 3.97}, "Ni2": {"Vzz_1e21_V_per_m2": 0.88, "asymmetry": 0.0, "isotope": "61Ni", "quadrupole_coupling_size_MHz": 3.46, "highest_NQR_line_MHz": 1.73}, "Ni3": {"Vzz_1e21_V_per_m2": -2.28, "asymmetry": 0.27, "isotope": "61Ni", "quadrupole_coupling_size_MHz": 8.94, "highest_NQR_line_MHz": 4.52}, "Ag": {"Vzz_1e21_V_per_m2": 6.4, "asymmetry": 0.0}, "As1": {"Vzz_1e21_V_per_m2": -5.94, "asymmetry": 0.0, "Vzz_axis": "along c", "isotope": "75As", "quadrupole_coupling_size_MHz": 44.7, "highest_NQR_line_MHz": 22.3}, "As2": {"Vzz_1e21_V_per_m2": -1.62, "asymmetry": 0.58, "Vzz_axis": "at right angles to c", "isotope": "75As", "quadrupole_coupling_size_MHz": 12.2, "highest_NQR_line_MHz": 6.42}}}, "ground_state": {"method": "r²SCAN", "program": "our DFT code", "energy_above_hull_meV_per_atom": 78, "magnetic_order": "none"}, "repeats": [{"of": "a calculation of field gradients", "report": ["Electric field gradients at As, by VASP in r²SCAN, for the crystal at rest. Vzz is the tensor's principal value of largest size, in 10²¹ V/m², and η its asymmetry. C_Q is the size of eQVzz/h, for ⁷⁵As, which has spin 3/2 and Q = +311 mb. Every atom is held where it was in our DFT code's calculation of the field gradients.", "As1: Vzz = −5.63 along c and η = 0, so ⁷⁵As has C_Q = 42.3 MHz and its NQR line at 21.2 MHz.", "As2: Vzz = −1.54 at right angles to c and η = 0.54, so ⁷⁵As has C_Q = 11.6 MHz and its NQR line at 6.08 MHz.", "Of these sites As1 counts, since its gradient is the largest.", "Vzz at other sites: La +1.54, Ni1 +1.33, Ni2 +0.34, Ni3 −2.05, Ag +6.06.", "In our tests in r²SCAN, gradients of over 10²¹ V/m² differed between the two codes by 2.5% in the median, and by 14% or more at one site in ten.", "The number of sites follows from the structure, which the repeat holds, so it isn't checked."]}], "notes_on_the_results": {"notes": ["By Löwdin's projections, As1's p orbital along the axis of Vzz holds 1.32 electrons, and the two across it 1.31 each on average; As2's p orbital along the axis of Vzz holds 1.31 electrons, and the two across it 1.29 each on average. These counts move charge from anions to cations, so they compare only between sites with like neighbours, and to about 0.03 electron. In our tests an imbalance of under 0.2 electron followed the gradient poorly.", "The gradient at Ni1, Ni2 and Ni3 is less sure than the known error says. In our repeats of gradients over 0.3 × 10²¹ V/m² that passed our other checks, our DFT code's and VASP's sizes differed by over a quarter at 17 of 48 sites of Ni and 12 of 44 of Ir, against 4% of all others.", "At La, Ni1, Ni2, Ni3 and Ag, a coarser mesh of k-points may change the gradient by up to a quarter, or by 0.04 × 10²¹ V/m² where it is small."]}, "run_times": {"this_property": ["Our DFT code, r²SCAN single point with electric field gradients, 2 runs (10 atoms): 30 s (1,152 k-points) and 34 s (2,352 k-points) on 16 vCPUs (AMD EPYC).", "Our DFT code, r²SCAN single point (10 atoms, 576 k-points): 50 s on 4 vCPUs (AMD EPYC).", "Together these used 20 vCPU-minutes."]}}